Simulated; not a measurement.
{"material": "amorphous SiO₂/largely crystalline HfO₂ with an oxide layer of 50% Al and 50% Eu", "family": "dipole layers between amorphous silica and largely crystalline hafnia", "design": {"dopant": "Eu", "codopant": "Al", "share": 50}, "added_cations_1e14_per_cm2": {"Al": 3.63, "Eu": 3.63}, "method": "Learned potentials made this structure. NEP89 quenched the two films, and PET-MAD relaxed them, and then, with every mass set to 25 u, melted the middle of the stack at 5000 K, held it at 3200 K for 4.5 ps, cooled it to 1400 K in 9 ps and then to 100 K, and relaxed it. r²SCAN in VASP at 420 eV (PAW, Γ point, dipole correction) then relaxed it for up to 12 steps, towards 0.12 eV/Å. Atoms tagged 0 stayed where the potentials put them, and those tagged 2 moved as one body. A threshold shift is the vacuum step of a blank, which is the same stack with a layer of HfO₂, less this stack's. The learned potential is poor for open 4f shells, so it melted Y in place of Eu, and only the DFT relaxation tells the two apart. There Eu is trivalent, with its 4f electrons held in the core, so their levels are left out of the gap. Our DFT code has no PAW file of Eu, Gd or Yb with 4f in the core, so VASP calculated these cells. The undoped ones are our DFT code's.", "check_against_measurements": "This method missed its check: for six elements, differences between mean shifts were 0.32 V off, where 0.25 was allowed and predicting no change gives 0.44. That supports a large change's direction, and not its size. The other quantities are unchecked. Measured with Al alone, in other stacks: +40 mV for each 10¹⁴/cm² (Suarez-Segovia et al., IEEE Electron Device Letters), and +0.12 V for 0.56 nm of its oxide (Zheng et al., IEEE Transactions on Electron Devices, 2022). No measured shift was compared for Eu.", "limits": "There is no silicon channel, gate metal or fixed charge, and the layer was put at the interface by hand. The potentials have no explicit long-range electrostatics. PET-MAD's energies favour large dipoles more than r²SCAN's do, so it probably exaggerates differences between layers. The slab's free faces can set its gap. The melt's height is fixed by an assumed volume for each oxide, which the added thickness mostly repeats.", "note": "This is one small glass. Its step scatters from glass to glass by 0.6 to 1.2 V, depending on the layer, so only the mean of many is a prediction. A state's shares are of its weight inside VASP's PAW spheres, and another division would give other shares.", "zero_of_the_shifts": "The blank only adds HfO₂ to HfO₂, which should shift nothing, yet its vacuum step lies 0.26 ± 0.05 V from that of the stack with no layer, for an unknown cause. So the zero of these shifts is unsure by about that much, and those from the blank were mostly more negative than the measured ones. This layer's mean shift is negative from the blank and positive from the stack with no layer, so the calculation doesn't show which way it moves a threshold.", "threshold_shift_of_all_cells_V": {"mean": -0.202, "standard_error": 0.072, "cells": 128, "mean_from_the_stack_with_no_layer": 0.062}, "r2SCAN": {"vacuum_step_hafnia_less_silica_eV": 0.069, "slab_gap_eV": 4.113, "highest_filled_state_shares": {"Si": 0.0, "O": 0.95, "Hf": 0.05, "Eu": 0.0, "Al": 0.0}, "lowest_empty_state_shares": {"Si": 0.15, "O": 0.36, "Hf": 0.32, "Eu": 0.15, "Al": 0.02}, "threshold_shift_V": -1.031, "largest_force_left_eV_per_angstrom": 0.092, "dopants": {"Al": {"effective_coordination_number": 4.07, "oxygen_bond_angstrom": 1.789, "share_of_its_oxygens_on_Si": 0.36, "share_of_its_oxygens_on_Hf": 0.57}, "Eu": {"effective_coordination_number": 5.16, "oxygen_bond_angstrom": 2.306, "share_of_its_oxygens_on_Si": 0.61, "share_of_its_oxygens_on_Hf": 0.33}}, "Si_O_Si_bridges": 41, "oxygens_on_one_Si": 14, "O_O_bonds": 0}, "structure_from_the_learned_potentials": {"cell_angstrom": [10.5, 10.5, 29.0], "elements": "Si O Si O O Si Si O Si O O O O Si O Si O O O O Si O Si O O Si Si Si O O O O Si O O Si O O O Si O O O Si O Si O O O O O O O Si Si O O O O O O O Si Si Si O Si O O Si O O Hf Hf Hf Hf Hf O O O Hf Hf O Hf Hf O O O O O O Hf O O O O O O Hf Hf O Hf O O O O O O Hf O O O Hf O Hf O Hf Hf O O O O O Hf O Hf O O O O O Hf Hf O Hf Hf O O O O O O O O Eu Al O O Eu O O O Eu O O Al O O Al O Eu Al O O", "tags": "11110010100100000000010111100001010100101010001010110011000111111111001122212222211122112112121211111212111212122212112122121212122112212111212211111111111111111111", "positions_angstrom": [[7.007, 4.763, 9.171], [6.695, 2.584, 12.239], [2.755, 2.508, 13.404], [2.703, 1.461, 12.124], [0.617, 8.298, 5.818], [5.634, 7.336, 8.499], [6.768, 3.954, 11.484], [6.863, 6.361, 8.949], [8.767, 6.541, 14.267], [8.092, 10.269, 7.895], [0.619, 5.64, 5.954], [5.015, 7.9, 9.88], [3.835, 1.949, 5.328], [0.667, 4.243, 6.784], [4.625, 6.351, 7.673], [8.202, 0.136, 6.3], [4.425, 3.103, 7.57], [7.179, 9.641, 5.488], [0.771, 4.534, 8.383], [8.822, 2.155, 8.529], [4.677, 1.736, 8.408], [5.687, 4.374, 10.198], [8.435, 2.931, 7.162], [2.161, 0.688, 9.664], [10.265, 2.413, 17.969], [1.994, 7.572, 11.068], [3.314, 0.96, 10.758], [1.352, 7.004, 6.414], [7.817, 1.752, 6.177], [5.42, 7.312, 5.327], [9.778, 3.491, 6.462], [1.815, 8.708, 9.985], [3.579, 0.453, 5.971], [9.041, 0.438, 12.695], [2.006, 3.444, 6.352], [4.72, 8.649, 11.298], [9.753, 10.49, 5.82], [1.272, 7.04, 8.048], [3.401, 7.726, 11.852], [5.799, 8.831, 5.893], [4.238, 10.143, 11.05], [2.869, 7.014, 5.866], [3.273, 3.934, 12.828], [7.788, 0.97, 8.943], [6.238, 1.427, 8.732], [0.658, 9.84, 6.316], [8.007, 4.322, 10.422], [2.009, 0.063, 5.761], [10.083, 6.434, 10.087], [0.725, 9.852, 7.925], [7.826, 0.359, 10.415], [5.775, 8.301, 12.419], [3.978, 0.544, 7.549], [3.627, 3.347, 6.174], [1.223, 9.394, 15.623], [10.343, 10.455, 10.382], [5.976, 8.555, 7.486], [4.214, 4.76, 5.575], [7.401, 4.099, 7.685], [0.208, 9.564, 14.436], [0.621, 8.926, 17.079], [4.158, 2.03, 9.913], [9.781, 7.244, 11.515], [0.879, 5.957, 9.193], [9.023, 10.214, 11.3], [6.324, 5.102, 12.606], [1.072, 10.053, 9.468], [9.124, 6.374, 12.691], [4.566, 9.791, 5.41], [4.319, 6.324, 6.07], [1.263, 2.548, 13.967], [2.115, 6.09, 10.32], [6.831, 4.354, 22.142], [9.419, 2.601, 23.24], [4.168, 9.603, 23.233], [0.594, 4.2, 18.456], [9.421, 9.601, 23.238], [8.272, 0.854, 23.666], [5.422, 6.102, 21.657], [2.7, 6.103, 21.852], [1.585, 4.354, 22.144], [5.99, 7.834, 17.749], [9.808, 0.238, 19.024], [8.992, 2.179, 19.614], [9.418, 6.1, 23.239], [5.462, 4.357, 23.616], [6.494, 9.74, 18.345], [9.623, 7.507, 19.301], [0.212, 7.856, 23.606], [1.744, 4.201, 20.044], [6.618, 5.856, 18.05], [1.585, 7.854, 22.136], [1.282, 6.054, 17.864], [8.27, 4.354, 23.668], [2.206, 2.651, 18.043], [0.211, 4.349, 23.614], [9.239, 5.231, 17.521], [3.021, 10.173, 17.935], [2.993, 6.592, 18.944], [1.18, 0.758, 18.098], [4.549, 8.047, 19.169], [6.834, 7.849, 22.138], [5.047, 3.091, 18.484], [2.698, 2.606, 21.856], [7.668, 2.662, 18.128], [3.992, 6.671, 17.163], [6.186, 4.027, 15.486], [0.173, 2.596, 21.658], [3.37, 2.8, 19.649], [7.952, 6.1, 21.846], [5.321, 8.419, 15.822], [5.419, 2.612, 21.657], [6.835, 0.854, 22.138], [2.698, 9.605, 21.845], [8.319, 9.26, 19.276], [5.461, 0.855, 23.605], [7.974, 3.794, 16.368], [3.54, 9.691, 19.804], [8.272, 7.847, 23.666], [9.534, 4.203, 19.792], [7.947, 2.606, 21.851], [3.021, 7.858, 23.663], [8.433, 2.262, 15.286], [4.168, 2.605, 23.242], [2.131, 8.068, 19.988], [1.582, 0.854, 22.138], [5.648, 1.203, 16.531], [3.021, 0.852, 23.664], [8.212, 5.09, 14.728], [0.17, 9.605, 21.652], [5.462, 7.854, 23.609], [10.034, 7.24, 17.277], [6.079, 1.313, 18.417], [3.021, 4.357, 23.673], [4.17, 6.104, 23.242], [8.287, 5.909, 19.532], [5.421, 9.6, 21.65], [1.56, 0.503, 16.01], [7.479, 0.839, 20.014], [6.931, 4.452, 20.095], [0.177, 6.099, 21.659], [1.955, 0.87, 20.004], [0.212, 0.849, 23.612], [7.944, 9.601, 21.856], [4.215, 5.54, 12.096], [3.906, 7.312, 15.552], [0.778, 7.572, 12.098], [8.127, 8.14, 17.444], [3.981, 0.14, 15.776], [5.805, 10.333, 14.195], [4.022, 4.997, 19.554], [4.52, 0.995, 19.725], [10.2, 1.184, 14.311], [3.898, 1.886, 14.403], [2.657, 8.598, 15.304], [6.146, 8.652, 14.127], [7.266, 7.262, 14.396], [4.654, 6.283, 14.298], [5.63, 4.664, 18.954], [9.889, 7.027, 15.274], [6.245, 1.904, 14.282], [6.326, 5.469, 14.388], [8.893, 8.566, 11.307], [7.156, 7.697, 19.982]]}, "structure_after_r2SCAN": {"cell_angstrom": [10.5, 10.5, 29.0], "elements": "Si O Si O O Si Si O Si O O O O Si O Si O O O O Si O Si O O Si Si Si O O O O Si O O Si O O O Si O O O Si O Si O O O O O O O Si Si O O O O O O O Si Si Si O Si O O Si O O Hf Hf Hf Hf Hf O O O Hf Hf O Hf Hf O O O O O O Hf O O O O O O Hf Hf O Hf O O O O O O Hf O O O Hf O Hf O Hf Hf O O O O O Hf O Hf O O O O O Hf Hf O Hf Hf O O O O O O O O Eu Al O O Eu O O O Eu O O Al O O Al O Eu Al O O", "tags": "11110010100100000000010111100001010100101010001010110011000111111111001122212222211122112112121211111212111212122212112122121212122112212111212211111111111111111111", "positions_angstrom": [[7.048, 4.77, 9.144], [6.85, 2.386, 11.979], [3.006, 2.42, 13.419], [2.7, 1.373, 12.149], [0.617, 8.298, 5.818], [5.634, 7.336, 8.499], [6.9, 3.813, 11.367], [6.863, 6.361, 8.949], [8.93, 6.273, 14.149], [8.092, 10.269, 7.895], [0.619, 5.64, 5.954], [4.92, 7.866, 9.828], [3.835, 1.949, 5.328], [0.667, 4.243, 6.784], [4.625, 6.351, 7.673], [8.202, 0.136, 6.3], [4.425, 3.103, 7.57], [7.179, 9.641, 5.488], [0.771, 4.534, 8.383], [8.822, 2.155, 8.529], [4.677, 1.736, 8.408], [5.762, 4.292, 10.133], [8.435, 2.931, 7.162], [2.142, 0.655, 9.712], [10.575, 1.922, 17.749], [1.989, 7.552, 11.048], [3.331, 0.896, 10.78], [1.352, 7.004, 6.414], [7.817, 1.752, 6.177], [5.42, 7.312, 5.327], [9.778, 3.491, 6.462], [1.898, 8.668, 9.928], [3.579, 0.453, 5.971], [8.968, 0.343, 12.728], [2.006, 3.444, 6.352], [4.711, 8.564, 11.288], [9.753, 10.49, 5.82], [1.272, 7.04, 8.048], [3.373, 7.702, 11.864], [5.799, 8.831, 5.893], [4.291, 10.09, 11.077], [2.869, 7.014, 5.866], [3.494, 3.808, 12.736], [7.788, 0.97, 8.943], [6.238, 1.427, 8.732], [0.658, 9.84, 6.316], [8.103, 4.296, 10.318], [2.009, 0.063, 5.761], [10.042, 6.439, 9.99], [0.725, 9.852, 7.925], [7.859, 0.287, 10.379], [5.802, 7.94, 12.262], [3.978, 0.544, 7.549], [3.627, 3.347, 6.174], [1.407, 9.032, 15.347], [10.358, 10.276, 10.449], [5.976, 8.555, 7.486], [4.214, 4.76, 5.575], [7.401, 4.099, 7.685], [0.394, 9.307, 14.167], [0.81, 8.588, 16.82], [4.152, 1.976, 9.918], [9.745, 7.173, 11.448], [0.874, 5.95, 9.179], [8.989, 10.108, 11.323], [6.499, 4.905, 12.511], [1.086, 9.995, 9.478], [9.214, 6.151, 12.554], [4.566, 9.791, 5.41], [4.319, 6.324, 6.07], [1.572, 2.542, 14.128], [2.09, 6.06, 10.311], [7.102, 3.874, 21.82], [9.689, 2.121, 22.919], [4.438, 9.123, 22.912], [0.893, 3.724, 18.155], [9.691, 9.12, 22.916], [8.542, 0.374, 23.344], [5.692, 5.622, 21.336], [2.971, 5.623, 21.531], [1.855, 3.874, 21.823], [6.312, 7.393, 17.562], [10.06, -0.235, 18.776], [9.291, 1.739, 19.358], [9.688, 5.619, 22.918], [5.733, 3.876, 23.295], [6.803, 9.286, 18.121], [9.888, 7.082, 19.081], [0.482, 7.376, 23.285], [2.034, 3.74, 19.728], [6.905, 5.348, 17.714], [1.855, 7.374, 21.815], [1.54, 5.621, 17.645], [8.541, 3.874, 23.347], [2.514, 2.151, 17.756], [0.482, 3.869, 23.293], [9.523, 4.832, 17.283], [3.241, 9.669, 17.67], [3.263, 6.09, 18.738], [1.426, 0.248, 17.862], [4.819, 7.562, 18.932], [7.104, 7.368, 21.817], [5.358, 2.608, 18.206], [2.968, 2.126, 21.535], [7.968, 2.242, 17.9], [4.188, 6.191, 16.959], [6.372, 3.678, 15.296], [0.444, 2.116, 21.337], [3.666, 2.32, 19.336], [8.223, 5.62, 21.525], [5.49, 8.09, 15.723], [5.689, 2.132, 21.335], [7.105, 0.374, 21.817], [2.968, 9.124, 21.523], [8.594, 8.826, 19.08], [5.731, 0.375, 23.284], [8.123, 3.525, 16.238], [3.809, 9.208, 19.517], [8.542, 7.366, 23.344], [9.844, 3.748, 19.497], [8.217, 2.125, 21.53], [3.292, 7.377, 23.342], [8.696, 2.037, 15.144], [4.439, 2.125, 22.921], [2.389, 7.597, 19.7], [1.852, 0.373, 21.817], [6.044, 0.762, 16.279], [3.292, 0.372, 23.342], [8.379, 4.825, 14.609], [0.44, 9.125, 21.331], [5.732, 7.374, 23.288], [10.339, 6.833, 17.084], [6.408, 0.862, 18.166], [3.291, 3.877, 23.352], [4.44, 5.624, 22.921], [8.596, 5.446, 19.272], [5.691, 9.119, 21.328], [1.789, 0.128, 15.756], [7.778, 0.386, 19.747], [7.224, 4.01, 19.792], [0.447, 5.619, 21.338], [2.223, 0.382, 19.725], [0.482, 0.368, 23.291], [8.214, 9.121, 21.535], [4.379, 5.484, 11.948], [4.074, 6.99, 15.444], [0.724, 7.592, 12.0], [8.405, 7.657, 17.234], [4.212, -0.152, 15.557], [5.874, 9.932, 13.924], [4.312, 4.481, 19.274], [4.792, 0.502, 19.382], [10.511, 1.027, 14.235], [4.214, 1.701, 14.243], [2.814, 8.198, 15.056], [6.218, 8.246, 13.987], [7.443, 6.997, 14.289], [4.89, 6.065, 14.166], [5.911, 4.192, 18.662], [10.128, 6.725, 15.083], [6.654, 1.481, 14.026], [6.5, 5.149, 14.284], [8.786, 8.466, 11.343], [7.403, 7.199, 19.672]]}, "run_times": ["melt and quench of 2 cells with the learned potential PET-MAD, 64 runs (164 atoms): 2,429 to 6,359 s each on 4 vCPUs (AMD EPYC, Intel Xeon).", "r²SCAN relaxation in VASP, 128 runs (164 atoms): 1,006 to 4,947 s each on 16 vCPUs (AMD EPYC, Intel Xeon).", "HSE06 single point in VASP, 4 runs (164 atoms): 1,212 to 1,855 s each on 16 vCPUs (AMD EPYC)."]}